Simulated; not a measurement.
{"formula": "SrMg4Ga4", "space_group": "P4_2/nmc", "property": "electric field gradients and quadrupole couplings", "method": {"name": "r²SCAN", "program": "dft", "known_error": "In our tests on 74 crystals, 83 quadrupole couplings of various elements lay typically 10% from the measured ones, and within 25% four times in five, though small ones can be far off."}, "notes": ["The gradients are for atoms at rest. Vzz is the tensor's principal value of largest size. A coupling is the size of eQVzz/h, for the isotope's tabulated quadrupole moment Q (Stone, IAEA, INDC(NDS)-0833, 2021)."], "caution": "Some of these results are doubtful; see the notes after them.", "structure": {"origin_choice": 2, "cell": {"a": 6.702, "c": 9.108}, "sites": [["Sr", "2a", 0.75, 0.25, 0.75], ["Mg", "8g", 0.25, -0.002, 0.6287], ["Ga", "8g", 0.25, 0.0647, 0.9274]], "relaxed_in": "r²SCAN", "starting_structure": "a calculated one from the Alexandria database"}, "values": {"sites": {"Sr": {"Vzz_1e21_V_per_m2": -1.44, "asymmetry": 0.0, "isotope": "87Sr", "quadrupole_coupling_size_MHz": 10.6, "highest_NQR_line_MHz": 1.77}, "Mg": {"Vzz_1e21_V_per_m2": 0.66, "asymmetry": 0.28, "isotope": "25Mg", "quadrupole_coupling_size_MHz": 3.15, "highest_NQR_line_MHz": 0.932}, "Ga": {"Vzz_1e21_V_per_m2": -6.75, "asymmetry": 0.8, "Vzz_axis": "at 12° to its shortest bond (to Ga)", "isotope": "69Ga", "quadrupole_coupling_size_MHz": 27.9, "highest_NQR_line_MHz": 15.4}}}, "ground_state": {"method": "r²SCAN", "program": "dft", "energy_above_hull_meV_per_atom": 79, "magnetic_order": "none"}, "notes_on_the_results": {"notes": ["By Löwdin's projections, Ga's p orbital along the axis of Vzz holds 1.05 electrons, and the two across it 0.98 each on average. These counts move charge from anions to cations, so they compare only between sites with like neighbours, and to about 0.03 electron. In our tests an imbalance of under 0.2 electron followed the gradient poorly.", "At Sr and Mg, a coarser mesh of k-points may change the gradient by up to a quarter, or by 0.04 × 10²¹ V/m² where it is small.", "Where the asymmetry is near 1, Vzz's sign and axis say little."]}, "run_times": {"this_property": ["r²SCAN single point with electric field gradients, 2 runs (18 atoms): 15 s (216 k-points) and 27 s (490 k-points) on 16 vCPUs (Intel Xeon).", "r²SCAN single point (18 atoms, 216 k-points): 24 s on 16 vCPUs (Intel Xeon).", "Together these used 18 vCPU-minutes."]}}